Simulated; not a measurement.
{"formula": "SmNiGa", "space_group": "Pnma", "property": "Bader charges", "method": {"name": "r²SCAN, with Bader's analysis of the density", "program": "our DFT code", "known_error": "In our tests on ten compounds of lanthanides with 4f in the core, our DFT code's charge on the lanthanide was 0.03 to 0.08 e higher than VASP's, and no other element's differed by more."}, "notes": ["A Bader charge is not an oxidation state: in a salt it's usually smaller, and in an alloy it also counts how the atoms share the space.", "Our own script averages the atoms' charges, and gives any maximum of the density on a bond between two like atoms of a non-metal or metalloid to those atoms.", "Electrons between the atoms, as in an electride, count as an atom's unless the density has a maximum there.", "The remaining notes are on the crystal's structure and ground state.", "Sm is calculated as trivalent, with its 4f electrons held in the core, so their moment and levels are left out. Its PAW file is pslibrary's, regenerated with an added f projector that was set by agreement with VASP."], "values": {"mean_charges_e": {"Sm": 1.39, "Ni": -0.88, "Ga": -0.51}, "mean_basin_volumes_Å3": {"Sm": 18.7, "Ni": 17.8, "Ga": 18.8}}, "structure": {"cell": {"a": 7.033, "b": 4.399, "c": 7.157}, "sites": [["Sm", "4c", 0.026, 0.25, 0.1943], ["Ni", "4c", 0.3062, 0.25, 0.9125], ["Ga", "4c", 0.1768, 0.25, 0.5863]], "relaxed_in": "r²SCAN", "starting_structure": "a calculated one from the Materials Project"}, "ground_state": {"method": "r²SCAN", "program": "our DFT code", "energy_above_hull_meV_per_atom": 0, "magnetic_order_without_4f_moments": "none"}, "run_times": {"this_property": ["Our DFT code, r²SCAN single point with Bader charges (12 atoms, 400 k-points): 64 s on 4 vCPUs (AMD EPYC)."]}}